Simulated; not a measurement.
{"formula": "Ca2FeTa2O8", "space_group": "C2/c", "property": "refractive index and optical absorption", "method": {"name": "r²SCAN+U by independent particles, moved to HSE06's gap, without excitons, local fields, phonons or spin–orbit coupling", "program": "dft", "known_error": "We have no test on magnets, and in our tests on 54 other crystals with direct gaps over 1.2 eV, it missed the refractive index measured below the gap by 3% on average."}, "notes": ["In a magnet one shift for all transitions is crude, and those within an ion's own shell, which colour many such crystals, are missing.", "The onsets share the error of HSE06's gap. In our tests on 44 magnetic insulators of 3d metals, HSE06 missed the measured gap, mostly an edge of absorption, by 0.7 eV on average, and was usually too wide.", "The remaining notes are on the crystal's structure and ground state.", "In our tests on oxides, the gap in r²SCAN with a U missed measured ones by 0.5 eV on average, and was about as often too wide as too narrow.", "r²SCAN+U can choose the wrong magnetic order, or give one to a crystal that really has none."], "caution": "The crystal's structure or ground state is in some doubt; see the notes after the results.", "values": {"refractive_index_at_long_wavelengths": 2.04, "electronic_permittivity": 4.14, "refractive_index_at_589_nm": 2.08, "refractive_index_at_589_nm_by_polarisation": {"at 17° from a": 2.05, "along b": 2.09, "at 19° from c": 2.11}, "birefringence_at_long_wavelengths": 0.057, "birefringence_at_589_nm": 0.059, "abbe_number": 30, "onset_of_direct_absorption_at_1_per_μm_eV": 3.58, "onset_above_band_gap_eV": 0.2, "onset_of_direct_absorption_at_10_per_μm_eV": 5.43, "direct_absorption_at_589_nm_per_μm": 0, "efficiency_of_an_ideal_solar_cell_0.5_μm_thick_by_direct_absorption_percent": 0.8}, "structure": {"cell": {"a": 18.785, "b": 6.399, "c": 5.393, "beta": 92.19}, "sites": [["Ca", "8f", 0.2086, 0.1717, 0.2443], ["Fe", "4e", 0, 0.1407, 0.25], ["Ta", "8f", 0.1126, 0.3538, 0.7467], ["O", "8f", 0.0576, 0.1523, 0.5754], ["O", "8f", 0.0707, 0.3801, 0.0783], ["O", "8f", 0.1827, 0.439, 0.4894], ["O", "8f", 0.1852, 0.1565, 0.8376]], "relaxed_in": "r²SCAN+U (U = 2.5 eV on Fe)", "starting_structure": "a calculated one from the Materials Project"}, "ground_state": {"method": "r²SCAN+U", "program": "dft", "energy_above_hull_meV_per_atom": 95, "magnetic_order": "ferromagnetic", "kind_of_order_is_decided_in_this_method": false}, "notes_on_the_results": {"notes": ["Every transition is moved up by 0.61 eV, which makes the least direct gap 3.42 eV, as in HSE06. The band gap in HSE06 is 3.38 eV, and without phonons nothing is absorbed between the two.", "The transition across r²SCAN+U's least direct gap, at Γ, is forbidden or nearly so: its Kane energy 2|p|²/m is under 0.01 eV. The first transition at that point whose mean Kane energy is 1 eV or more lies 2.18 eV higher.", "Some polarisation reaches 1 per μm at 3.50 eV, and each has done so by 3.77 eV. But they don't all reach it at once until 4.81 eV.", "Up to 10 eV, the mean ε₂, smoothed by 0.1 eV, has a peak of 4.9 at 7.0 eV.", "The remaining notes are on the crystal's structure and ground state.", "The lowest calculated mixture of competing phases rests on the fitted energy of Fe, with which that metal's compounds are usually off by 0.1 eV for each of its atoms, and seldom by over 0.3. Alloys and other metal-rich compounds of Fe are left out in r²SCAN+U, and one of them might lower the mixture.", "The magnetic order is undecided, since the lowest states are too close to rank with confidence.", "The gap depends on the order: in r²SCAN+U and on the same k-points, another state, with opposed spins and no net moment, has a gap that is 0.10 eV wider."]}, "run_times": {"this_property": ["HSE06 single point with band energies (26 atoms, 24 k-points, bands at 3 k-points, spin-polarised): 92 s on 16 vCPUs (AMD EPYC).", "r²SCAN+U single point with independent-particle optics (26 atoms, 120 k-points, 60-point k-mesh for the optics, 237 bands, k·p interpolation between the k-points, spin-polarised): 79 s on 16 vCPUs (AMD EPYC).", "r²SCAN+U single point with independent-particle optics (26 atoms, 120 k-points, 1 k-point for the optics, 90 empty bands, spin-polarised): 71 s on 16 vCPUs (AMD EPYC).", "Together these used 65 vCPU-minutes."]}}